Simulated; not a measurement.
{"formula": "C6H3Li2N3O7", "space_group": "P2_1", "property": "surface energy and band edges", "of": {"face": "(1 2 1)", "terminations": ["LiO (out of LiCO3N), with C (out of LiC) at 0.90 Å, CO2NH (out of Li2C7O6N4H4) at 1.45 Å, C (out of CO) at 1.92 Å, H (out of OH) at 2.05 Å and N at 2.40 Å beneath it as cut", "O (out of OH), with O (out of CO) at 0.22 Å, Li2C6O4N3H3 (out of Li2C7O6N4H4) at 0.74 Å, Li (out of LiC) at 1.25 Å, O at 1.38 Å, H at 1.81 Å, CO2N (out of LiCO3N) at 2.03 Å and CO at 2.33 Å beneath it as cut"]}, "method": {"name": "r²SCAN+rVV10 on a slab", "program": "dft"}, "notes": ["The cut isn't flat, but goes round some atoms.", "The cut breaks 5.9 Li–O (1.96 to 2.02 Å) bonds per nm², for the two new faces together.", "The slab's two sides differ, so its energy and stress are their means, and any pair of numbers is in the order of the terminations.", "The slab is bare and stoichiometric. A learned potential (PET-OMat) chose its cut.", "The remaining notes are on the crystal's structure and ground state.", "The gap in r²SCAN+rVV10 is typically 20 to 30% too narrow, by our tests."], "caution": "Some of these results are doubtful; see the notes after them.", "values": {"mean_surface_energy_J_per_m2": null, "ionisation_energy_eV": null, "electron_affinity_eV": null}, "structure": {"cell": {"a": 4.637, "b": 15.447, "c": 5.984, "beta": 96.22}, "sites": [["Li", "2a", 0.1692, 0, 0.3032], ["Li", "2a", 0.2663, 0.9301, 0.8617], ["C", "2a", -0.0008, 0.261, 0.0615], ["C", "2a", 0.1037, 0.1764, 0.1024], ["C", "2a", 0.0597, 0.3234, 0.8754], ["C", "2a", 0.1444, 0.6689, 0.5857], ["C", "2a", 0.2541, 0.7518, 0.6304], ["C", "2a", 0.2954, 0.1227, 0.9631], ["O", "2a", 0.0812, 0.8911, 0.1407], ["O", "2a", -0.0097, 0.4705, 0.4049], ["O", "2a", 0.3112, 0.0446, 1.0066], ["O", "2a", 0.2507, 0.3038, 0.744], ["O", "2a", 0.4282, 0.1602, 0.8147], ["O", "2a", 0.3659, 0.4154, 0.2729], ["O", "2a", 0.4146, 0.491, 0.5815], ["N", "2a", -0.0278, 0.6321, 0.7203], ["N", "2a", 0.1824, 0.7961, 0.8049], ["N", "2a", 0.2616, 0.4588, 0.4197], ["H", "2a", 0.2006, 0.6321, 0.4426], ["H", "2a", 0.3428, 0.2367, 0.7814], ["H", "2a", 0.4002, 0.7832, 0.5257]], "relaxed_in": "r²SCAN+rVV10", "starting_structure": "a measured one from the Crystallography Open Database", "slab": {"atoms": 252, "thickness_A": 19.0, "surface_cell": {"a": 7.96, "b": 17.03, "gamma": 96.1}}}, "ground_state": {"method": "r²SCAN+rVV10", "program": "dft", "energy_above_hull_meV_per_atom": 351, "magnetic_order": "none"}, "notes_on_the_results": {"notes": ["As cut, the slab has an electric field inside, from a polar cut or from charge that passes between its sides, and it wasn't relaxed. Another termination of this face needn't have one. Such a field tilts a slab's levels, and makes its energy depend on its thickness. So its figures are unreliable, and none is given as a value.", "The remaining notes are on the crystal's structure and ground state.", "Its volume ends 5% smaller than in the measured structure from which it began."], "on_the_method": {"known_error": "None applies, since it gives no value."}}, "run_times": {"this_property": ["The learned potential PET-OMat, first guess at the structure, which DFT may not use (42 atoms): 26 s on 4 vCPUs (Intel Xeon).", "The learned potential PET-OMat, screening and relaxations of candidate slabs, 6 runs: from 15 s (at most 128 atoms) to 22 min (at most 128 atoms, 12 faces) on 16 vCPUs, summing to 58 min.", "r²SCAN+rVV10 single point, 14 runs: from 14 s (42 atoms, 48 k-points) to 2.6 min (210 atoms, 6 k-points, cell with vacuum) on 16 vCPUs, summing to 14 min.", "r²SCAN+rVV10 relaxation in a fixed cell, 5 runs (cell with vacuum): from 2.5 min (210 atoms, 6 k-points, 9 steps) to 4.2 min (168 atoms, 3 k-points, 20 steps) on 16 vCPUs (AMD EPYC), summing to 16 min.", "r²SCAN+rVV10 single point with band energies, 4 runs: from 7 s (42 atoms, 20 k-points, bands at 1 k-point) to 3.2 min (210 atoms, 6 k-points, bands at 14 k-points, cell with vacuum) on 16 vCPUs (AMD EPYC), summing to 6.5 min.", "HSE06 single point with band energies (42 atoms, 20 k-points, bands at 4 k-points): 42 s on 16 vCPUs (Intel Xeon).", "HSE06 single point, 2 runs (126 atoms, 2 k-points, cell with vacuum): 83 to 95 s each on 16 vCPUs (AMD EPYC).", "Together these used 26 vCPU-hours.", "These runs were for 5 cuts of its faces together."]}}